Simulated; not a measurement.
{"formula": "Zn4OS3", "space_group": "P-43m", "property": "surface energy and band edges", "of": {"face": "(1 1 0)", "terminations": ["Zn, with 2 S at 0.16 Å beneath it as cut", "Zn2OS, with Zn at 1.67 Å beneath it as cut"]}, "method": {"name": "r²SCAN on a slab, with HSE06 for the band edges that are marked so", "program": "dft", "known_error": "In our tests on ten faces, ionisation energies were on average 0.4 eV off in HSE06 and 0.8 in r²SCAN, and up to 1.1 and 1.7 too low (MgO), and seven faces' affinities 0.3 and 0.4 eV off on average, and up to 0.9 and 1.2; the surface energy is untested."}, "notes": ["The band edges are the crystal's own, and leave out the face's states in the gap, which either side may hold.", "The cut breaks 7.9 Zn–S (2.32 Å) and 2.6 Zn–O (2.04 Å) bonds per nm², for the two new faces together.", "The slab's two sides differ, so its energy and stress are their means, and any pair of numbers is in the order of the terminations.", "The slab is bare and stoichiometric. A learned potential (PET-OMat) chose its cut and starting positions, from which r²SCAN relaxed it, with its middle held. A reconstruction may have been missed.", "The remaining notes are on the crystal's structure and ground state.", "The gap of an oxide of Zn, Cd, In or tetravalent Sn in r²SCAN is often half the real one."], "structure": {"cell": {"a": 5.178}, "sites": [["Zn", "4e", 0.2276, 0.2276, 0.2276], ["O", "1a", 0, 0, 0], ["S", "3c", 0, 0.5, 0.5]], "relaxed_in": "r²SCAN", "starting_structure": "a calculated one from the Open Quantum Materials Database", "slab": {"atoms": 40, "thickness_A": 18.3, "surface_cell": {"a": 5.18, "b": 7.32, "gamma": 90.0}}}, "values": {"mean_surface_energy_J_per_m2": 0.49, "ionisation_energy_eV": [6.58, 5.82], "electron_affinity_eV": [5.04, 4.28], "ionisation_energy_hse06_eV": [7.06, 6.27], "electron_affinity_hse06_eV": [4.77, 3.98], "filled_surface_states_above_valence_top_eV": 0.11, "mean_tensile_surface_stress_averaged_over_directions_N_per_m": 0.1, "outer_atoms_move_out_from_slab_middle_A": [{"Zn": -0.58}, {"S": 0.23, "Zn": -0.33, "O": -0.32}]}, "ground_state": {"method": "r²SCAN", "program": "dft", "energy_above_hull_meV_per_atom": 79, "magnetic_order": "none"}, "run_times": {"this_property": ["The learned potential PET-OMat, first guess at the structure, which DFT may not use (8 atoms): 10 s on 4 vCPUs (Intel Xeon).", "The learned potential PET-OMat, screening and relaxations of candidate slabs, 4 runs (at most 128 atoms): from 39 s (1 face) to 4.7 min (9 faces) on 16 vCPUs (AMD EPYC), summing to 8.2 min.", "r²SCAN single point, 10 runs: from 14 s (40 atoms, 12 k-points, cell with vacuum) to 6.4 min (112 atoms, 32 k-points, cell with vacuum) on 16 vCPUs, summing to 27 min.", "r²SCAN single point, 10 runs: from 6 s (8 atoms, 80 k-points) to 35 s (32 atoms, 16 k-points, cell with vacuum) on 4 vCPUs, summing to 3.2 min.", "r²SCAN relaxation in a fixed cell, 2 runs (24 atoms, cell with vacuum): 19 s (12 k-points, 4 steps) and 48 s (16 k-points, 5 steps) on 4 vCPUs.", "r²SCAN relaxation in a fixed cell, 2 runs (cell with vacuum, 5 steps): 17 s (32 atoms, 16 k-points) and 27 s (40 atoms, 12 k-points) on 16 vCPUs (AMD EPYC).", "r²SCAN single point with band energies, 2 runs (cell with vacuum): 27 s (32 atoms, 16 k-points, bands at 24 k-points) and 46 s (40 atoms, 12 k-points, bands at 22 k-points) on 16 vCPUs (AMD EPYC).", "r²SCAN single point with band energies, 2 runs (8 atoms, bands at 1 k-point): 5 s (5×5×5 k-mesh) and 6 s (54 k-points) on 4 vCPUs (AMD EPYC).", "HSE06 single point with band energies (8 atoms, 5×5×5 k-mesh, bands at 2 k-points): 15 s on 16 vCPUs (AMD EPYC).", "HSE06 single point, 2 runs (24 atoms, cell with vacuum): 22 s (9 k-points) and 30 s (6 k-points) on 16 vCPUs (AMD EPYC).", "Together these used 10 vCPU-hours.", "These runs were for 5 cuts of its faces together."]}}